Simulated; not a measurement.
{"material": "amorphous Be₀.₈Al₀.₂O₁.₁ on InGaAs₂", "family": "amorphous insulators on silicon, germanium and other cubic channels", "design": {"channel": "InGaAs2", "host": "Be", "guest": "Al", "share": 0.2, "nitrogen": 0}, "what": "band alignment of amorphous Be₀.₈Al₀.₂O₁.₁ and InGaAs₂(001), as the mean of 10 stacks", "method": "A stack is periodic, with two abrupt interfaces on InGaAs₂(001), and has no native oxide, interlayer, hydrogen or fixed charge. Both of the channel's faces end in Ga and In. The insulator has just enough extra anions to take the electrons of the faces' cut bonds. The channel is an unstrained, ordered cell of eight atoms, and not a random alloy. The insulator was melted and quenched between the faces by the learned potential PET-MAD, with every mass set to 25 u, under restraints that keep the channel whole, its back bonds free of anions, the anions apart and the film unpolarised. Then r²SCAN relaxed it for up to about eight steps at one k-point, with the channel's inner planes held, and lined up the two sides by the potentials at their atoms. The insulator's edges are medians over 6 cells of the glass alone, which PET-MAD quenched and r²SCAN relaxed. They are from PBE0 with 1/ε∞ of exact exchange, in one snapshot of PET-MAD's zero-point and 300 K vibrations. The channel's edges are HSE06's at r²SCAN's lattice, with the valence edge raised as spin–orbit coupling raises r²SCAN's. The code is our DFT code, but for the channel's lattice and spin–orbit shift and the glass's ε∞, which are VASP's. The optical permittivity is from r²SCAN in VASP.", "check_against_measurements": {"summary": "This method failed its check, against internal photoemission from one group on 12 channels and photoemission from seven groups on silicon. Between channels, a change in the insulator's conduction edge over the channel's valence edge was 0.68 eV off (root mean square), where 0.5 was allowed and predicting no change gives 0.70. A change of insulator was 0.69 eV off for electrons, against 0.64, and 0.87 for holes, against 0.92. Without silica, both were about twice as far off as predicting no change. Against internal photoemission, the conduction edges of insulators other than silica lay 0.5 eV too low on silicon, on average, and 0.5 eV too high on germanium. Barriers for holes were 0.7 eV too high on average, and Al₂O₃'s and HfO₂'s on silicon 0.9 to 2.3 eV too high. Nine of the alloy channels weren't compared, SiGe among them. The channel's gap, which the barrier for electrons subtracts, is unchecked, as are the density, the permittivity and the bonds.", "properties": {}}, "caveats": ["The potential feels no long-range field, and it sets where the ions near the interface end up, and so the interface's dipole. Melting eight pairs again in r²SCAN moved their mean barriers by up to 0.7 eV, and the standard errors leave that out.", "A stack has a gap if r²SCAN gives it over 0.3 eV at its one k-point. The others are averaged in, and the mean is unsound if they are the majority.", "By our own rule, a cell is partly crystallised if its cations' strongest Bragg peak is over half a perfect crystal's. Glassy ones have 0.15 to 0.4 of it, and some lie between.", "The hybrid's gaps of these glasses can miss those of real films by about 2 eV either way. Silica's is 9.9 eV against a measured 8.9 (Afanas'ev and Stesmans, 2000)."], "percent_of_stacks_with_a_gap": 100.0, "channel_gap_ev": 0.52, "values": {"electron_barrier_ev": 3.796, "hole_barrier_ev": 3.685, "insulator_gap_ev": 8.001, "density_g_cm3": 2.464, "optical_permittivity": 2.612}, "standard_errors_of_sampling": {"electron_barrier_ev": 0.092, "hole_barrier_ev": 0.094, "insulator_gap_ev": 0.06, "density_g_cm3": 0.017, "optical_permittivity": 0.01}, "standard_deviation_between_stacks_ev": 0.27, "with_the_glass_edges_from": {"r2scan": {"electron_barrier_ev": 2.921, "hole_barrier_ev": 1.67}, "hse06": {"electron_barrier_ev": 3.181, "hole_barrier_ev": 2.536}, "dielectric_dependent_pbe0_at_rest": {"electron_barrier_ev": 3.933, "hole_barrier_ev": 3.86}}, "partly_crystallised_but_counted_with_the_rest": {"stacks": "0 of 10", "cells_of_the_glass": "0 of 6"}, "definitions": "The barrier for holes is the channel's valence edge less the insulator's, and that for electrons is the insulator's conduction edge less the channel's. By our own rule, the glass's valence edge passes over one filled level for every 20 anions, which in oxides usually puts it 0.2 to 0.7 eV under the highest, and with nitrogen can put it further. Its conduction edge passes over up to as many empty levels that are spread over fewer than ten atoms.", "run_times": ["r²SCAN and HSE06 on the channel's crystal in our DFT code (8 atoms): 279 s on 16 vCPUs (AMD EPYC).", "melt, quench and vibrations of the glass with PET-MAD, 6 runs (147 atoms): 2,526 to 6,368 s each on 4 vCPUs (AMD EPYC).", "r²SCAN relaxation of the glass in our DFT code, 6 runs (147 atoms): 114 to 233 s each on 16 vCPUs (AMD EPYC).", "levels of the glass in our DFT code, once with HSE06 and twice with dielectric-dependent PBE0, 6 runs (147 atoms): 139 to 283 s each on 16 vCPUs (AMD EPYC, Intel Xeon).", "melt and quench of the insulator on the channel with PET-MAD, 10 runs (289 atoms): 816 to 2,009 s each on 16 vCPUs (AMD EPYC, Intel Xeon).", "r²SCAN relaxation of the stack in our DFT code, 10 runs (289 atoms): 295 to 456 s each on 16 vCPUs (Intel Xeon)."]}